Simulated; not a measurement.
{"formula": "Tl2MoO4", "space_group": "C2", "property": "band gap under pressure", "method": {"name": "r²SCAN, from cells of slightly less and more volume with the shape and atoms relaxed, at 0 K", "program": "dft", "known_error": "In our tests of r²SCAN on nine mostly stiff crystals without moments, the gap's dE/d ln V was on average 1.0 eV from the measured one and its dE/dP 7 meV per GPa, though a soft crystal's error per GPa can be many times that."}, "notes": ["The slopes leave out spin–orbit coupling, which can change them.", "The remaining notes are on the crystal's structure and ground state.", "In a wide-gap oxide of Ti, V, Nb, Ta, Mo or W, the gap in r²SCAN is typically 0 to 15% below the measured edge of absorption, by our tests.", "With spin–orbit coupling a gap in r²SCAN is usually too narrow, so it needn't be nearer the real one than the gap without."], "values": {"gap_slope_with_pressure_meV_per_GPa": -172, "gap_slope_with_log_volume_eV": 3.87, "least_direct_gap_slope_with_log_volume_eV": 3.84, "hydrostatic_bulk_modulus_GPa": 22.5}, "structure": {"cell": {"a": 10.454, "b": 6.498, "c": 8.046, "beta": 91.41}, "sites": [["Tl", "2a", 0, 0, 0], ["Tl", "2b", 0, 0.0422, 0.5], ["Tl", "4c", 0.164, 0.4974, 0.8183], ["Mo", "4c", 0.1609, 0.5194, 0.3075], ["O", "4c", 0.0506, 0.7259, 0.3024], ["O", "4c", 0.0841, 0.3151, 0.1973], ["O", "4c", 0.1981, 0.4369, 0.5125], ["O", "4c", 0.1973, 0.0928, 0.7943]], "relaxed_in": "r²SCAN", "starting_structure": "a calculated one from the Materials Project"}, "ground_state": {"method": "r²SCAN", "program": "dft", "energy_above_hull_meV_per_atom": 0, "band_gap_eV": 3.51, "band_gap_with_spin_orbit_eV": 3.33, "magnetic_order": "none"}, "notes_on_the_results": {"notes": ["With 2% less and more volume (steps of 0.02 in ln V), and the shape and atoms relaxed, the pressure changes by +0.48 and −0.42 GPa, which is a bulk modulus of 22.5 GPa. Each 1% of volume changes a by 0.31%, b by 0.33% and c by 0.36%, and the angles too.", "The r²SCAN gap changes by −79 meV when squeezed and by +76 meV when stretched, so dE/d ln V is 3.87 eV and dE/dP is −171.8 meV per GPa.", "The least direct gap changes by −80 meV when squeezed and by +74 meV when stretched, so its dE/d ln V is 3.84 eV and its dE/dP is −170.6 meV per GPa."]}, "run_times": {"this_property": ["r²SCAN relaxation in a fixed cell, 7 runs (14 atoms, 144 k-points): from 12 s (1 step) to 42 s (6 steps) on 16 vCPUs, summing to 3.0 min.", "r²SCAN single point with band energies, 3 runs (14 atoms, 36 k-points, bands at 52 k-points): 9 to 11 s each on 16 vCPUs, summing to 30 s.", "Together these used 57 vCPU-minutes."]}}